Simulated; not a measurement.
{"formula": "MgPt5Ge", "space_group": "P4/mmm", "property": "surface energy and work function", "of": {"face": "(1 0 0)", "terminations": ["Pt3Ge, with MgPt2 at 1.96 Å beneath it as cut", "MgPt2, with Pt3Ge at 1.96 Å beneath it as cut"]}, "method": {"name": "r²SCAN on a slab", "program": "dft", "known_error": "In our r²SCAN tests, work functions were 0.2 eV too low on average and up to 0.7 (37 faces of 16 crystals), and five elements' mean surface energies within 21% of measurement; compounds' are untested."}, "notes": ["The surface stress is rough: in our test on one face of a metal, it went from 0.8 to 1.9 N/m with the mesh and the thickness.", "The cut breaks 21.3 Pt–Pt (2.78 to 2.81 Å), 14.2 Mg–Pt (2.78 to 2.81 Å) and 7.1 Pt–Ge (2.52 Å) bonds per nm², for the two new faces together.", "The slab's two sides differ, so its energy and stress are their means, and any pair of numbers is in the order of the terminations.", "The slab is bare and stoichiometric. A learned potential (PET-OMat) chose its cut and starting positions, from which r²SCAN relaxed it, with its middle held. A reconstruction may have been missed, and no other thickness was tried.", "The values leave out spin–orbit coupling."], "values": {"mean_surface_energy_J_per_m2": 1.89, "work_function_eV": [5.25, 4.55], "mean_tensile_surface_stress_averaged_over_directions_N_per_m": 2.4, "outer_atoms_move_out_from_slab_middle_A": [{"Pt": -0.07, "Ge": 0.06}, {"Mg": -0.02, "Pt": -0.05}]}, "structure": {"cell": {"a": 3.93, "c": 7.179}, "sites": [["Mg", "1a", 0, 0, 0], ["Pt", "1c", 0.5, 0.5, 0], ["Pt", "4i", 0, 0.5, 0.2798], ["Ge", "1d", 0.5, 0.5, 0.5]], "relaxed_in": "r²SCAN", "starting_structure": "a calculated one from the Alexandria database", "slab": {"atoms": 28, "thickness_A": 15.7, "surface_cell": {"a": 3.93, "b": 7.18, "gamma": 90.0}}}, "ground_state": {"method": "r²SCAN", "program": "dft", "energy_above_hull_meV_per_atom": 0, "magnetic_order": "none"}, "notes_on_the_results": {"notes": ["Another cut of this face gives 1.92 J/m²."]}, "run_times": {"this_property": ["The learned potential PET-OMat, first guess at the structure, which DFT may not use (7 atoms): 6 s on 4 vCPUs (AMD EPYC).", "The learned potential PET-OMat, screening and relaxations of candidate slabs, 3 runs (at most 112 atoms): from 48 s (1 face) to 2.5 min (13 faces) on 16 vCPUs, summing to 4.3 min.", "r²SCAN relaxation in a fixed cell, 4 runs (cell with vacuum): from 20 s (28 atoms, 49 k-points, 4 steps) to 2.1 min (56 atoms, 30 k-points, 5 steps) on 16 vCPUs (Intel Xeon), summing to 5.4 min.", "r²SCAN single point, 6 runs: from 23 s (14 atoms, 10×10×10 k-mesh) to 2.5 min (35 atoms, 60 k-points, cell with vacuum) on 16 vCPUs (Intel Xeon), summing to 7.2 min.", "r²SCAN single point, 2 runs (7 atoms): 60 s (1,904 k-points) and 82 s (1,800 k-points) on 4 vCPUs (Intel Xeon).", "Together these used 4.7 vCPU-hours.", "These runs were for 4 cuts of its faces together."]}}